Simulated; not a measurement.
{"formula": "Hf3TiFe4", "space_group": "P4/mmm", "property": "magnetic moments under pressure", "method": {"name": "r²SCAN, from cells of slightly less and more volume with the shape and atoms relaxed, at 0 K", "program": "dft", "known_error": "In our tests of r²SCAN on three strongly magnetic metals, the net moment's fall with pressure was within 12% of the measured one in two of them, but three times too small in YFe₂, and in 29 crystals whose d ln m/d ln V was 1 or more, another meta-GGA found no magnetic order in half, and typically differed by a factor of two in the rest."}, "notes": ["The values leave out spin–orbit coupling.", "The remaining notes are on the crystal's structure and ground state.", "r²SCAN puts the magnetic metals Cr, Fe and Co too low in energy beside many of their compounds, so one that has been made can seem unstable, most of all where that element is among its competing phases.", "r²SCAN can give a metal moments that are too large, or that the real one lacks, and can choose the wrong order."], "values": {"log_moment_slope_with_log_volume": 5.61, "hydrostatic_bulk_modulus_GPa": 166}, "structure": {"cell": {"a": 3.095, "c": 12.302}, "sites": [["Hf", "1a", 0, 0, 0], ["Hf", "2g", 0, 0, 0.2557], ["Ti", "1b", 0, 0, 0.5], ["Fe", "2h", 0.5, 0.5, 0.127], ["Fe", "2h", 0.5, 0.5, 0.3831]], "relaxed_in": "r²SCAN", "starting_structure": "a calculated one from the Alexandria database"}, "ground_state": {"method": "r²SCAN", "program": "dft", "energy_above_hull_meV_per_atom": 72, "magnetic_order": "antiferromagnetic"}, "notes_on_the_results": {"notes": ["With 2% less and more volume (steps of 0.02 in ln V), and the shape and atoms relaxed, in the same magnetic order, the pressure changes by +3.46 and −3.18 GPa, which is a bulk modulus of 166 GPa. Each 1% of volume changes a by 0.35% and c by 0.31%.", "The integral of the spin density's size, which is 0.44 μB per atom, changes by −10.60% when squeezed and by +11.84% when stretched, so d ln m/d ln V is 5.61."]}, "run_times": {"this_property": ["r²SCAN relaxation in a fixed cell, 5 runs (8 atoms, 726 k-points, spin-polarised): from 29 s (1 step) to 58 s (4 steps) on 16 vCPUs (AMD EPYC), summing to 4.0 min."]}}